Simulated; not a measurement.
{"formula": "PdTeO4", "space_group": "P2_1/c", "property": "Bader charges", "method": {"name": "r²SCAN, with Bader's analysis of the density", "program": "our DFT code", "known_error": "In our tests on over 100 crystals, our DFT code's and VASP's mean charges of an element differed by 0.01 e in the median, and by about 0.3 e at most, in perchlorates, where our DFT code's match a calculation with all the electrons."}, "notes": ["Sites are numbered by element in the order of the structure's list, and are given only where an element's atoms differ by 0.05 e or more.", "A Bader charge is not an oxidation state: in a salt it's usually smaller, and in an alloy it also counts how the atoms share the space.", "Our own script averages the atoms' charges, and gives any maximum of the density on a bond between two like atoms of a non-metal or metalloid to those atoms.", "The values leave out spin–orbit coupling.", "The remaining notes are on the crystal's structure and ground state.", "r²SCAN can choose the wrong magnetic order, or give one to a crystal that really has none."], "caution": "The crystal's structure or ground state is in some doubt; see the notes after the results.", "values": {"mean_charges_e": {"Pd": 1.21, "Te": 3.32, "O": -1.13}, "charges_of_unlike_sites_e": {"O1": -1.07, "O2": -1.19}, "mean_basin_volumes_Å3": {"Pd": 14.1, "Te": 9.2, "O": 12.3}}, "structure": {"cell": {"a": 5.729, "b": 4.811, "c": 5.638, "beta": 110.91}, "sites": [["Pd", "2a", 0, 0, 0], ["Te", "2d", 0.5, 0, 0.5], ["O", "4e", 0.1827, 0.1694, 0.3759], ["O", "4e", 0.364, 0.7251, 0.6839]], "relaxed_in": "r²SCAN", "starting_structure": "a calculated one from the Alexandria database"}, "ground_state": {"method": "r²SCAN", "program": "our DFT code", "energy_above_hull_meV_per_atom": 68, "magnetic_order": "antiferromagnetic"}, "notes_on_the_results": {"notes": ["The remaining notes are on the crystal's structure and ground state.", "Learned potentials relaxed some other structures of this formula and put them higher, and DFT didn't calculate them, so one may still be lower.", "Without a U, the gap in r²SCAN of a compound with moments on an open d shell can be several times too narrow."]}, "run_times": {"this_property": ["Our DFT code, r²SCAN single point with Bader charges (24 atoms, 144 k-points, spin-polarised): 30 s on 16 vCPUs (AMD EPYC)."]}}